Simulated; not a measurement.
{"formula": "LiBaScCl6", "space_group": "P-31c", "property": "relaxed structure and formation energy", "method": {"name": "r²SCAN+rVV10", "program": "dft"}, "notes": ["A learned potential took the relaxation's first steps, and DFT finished it. No distortion of lower symmetry was looked for, except any that an order of spins or orbitals brings, so the crystal may be unstable against one.", "The hull is built from a list of measured and predicted phases of these elements, in the same method. Most of those were relaxed by a learned potential and then loosely by DFT, which in a few left the potential's cell as it was.", "In our tests the cohesive energies of 22 transition metals missed by 0.4 eV per atom on average, and a compound carries its elements' errors in proportion.", "The formation energy is relative to bcc Li, bcc Ba, hcp Sc (ferromagnetic in r²SCAN+rVV10, unlike the real metal; the moments lower that metal by about 40 meV per Sc atom) and Cl₂ molecules.", "Our list of phases has no other structure of this formula, so none was compared.", "The gap of a halide in r²SCAN+rVV10 is typically 25 to 35% too narrow, by our tests."], "structure": {"cell": {"a": 6.558, "c": 13.091}, "sites": [["Li", "2c", "1/3", "2/3", 0.25], ["Ba", "2b", 0, 0, 0], ["Sc", "2d", "2/3", "1/3", 0.25], ["Cl", "12i", 0.0062, 0.3768, 0.6402]], "relaxed_in": "r²SCAN+rVV10", "before_relaxation": {"source": "a calculated one from the Alexandria database", "space_group": "P-31c", "cell": {"a": 6.676, "c": 13.297}, "sites": [["Li", "2c", "1/3", "2/3", 0.25], ["Ba", "2b", 0, 0, 0], ["Sc", "2d", "2/3", "1/3", 0.25], ["Cl", "12i", 0.0101, 0.3766, 0.6417]]}}, "values": {"formation_energy_eV_per_atom": -2.565, "energy_above_hull_meV_per_atom": 33, "cohesive_energy_eV_per_atom": 4.34, "band_gap_eV": 4.58, "gap_is_direct": false, "least_direct_gap_eV": 4.6, "density_g_per_cm3": 2.74, "volume_Å3_per_atom": 27.09, "magnetic_order": "none", "dimensions_of_bonding": 3, "is_polar": false, "nearest_neighbours_Å": {"Sc–Cl": 2.49, "Li–Cl": 2.54, "Ba–Cl": 3.06}, "neighbours": {"Li": "6 Cl at 2.54 Å [LiCl₆ octahedron, angles 81 to 97°]", "Ba": "6 Cl at 3.06 Å [BaCl₆ octahedron]", "Sc": "6 Cl at 2.49 Å [ScCl₆ octahedron, angles 84 to 97°]", "Cl": "1 Sc at 2.49 Å, 1 Li at 2.54 Å and 1 Ba at 3.06 Å"}, "shortest_distances_of_other_pairs_Å": {"Li–Sc": 3.79}, "lowest_mixture_of_other_formulas": [{"formula": "ScCl3", "space_group": "R-3", "share_of_atoms": 0.444, "formation_energy_eV_per_atom": -2.51, "structure_is_from": "the Materials Project"}, {"formula": "BaCl2", "space_group": "Pnma", "share_of_atoms": 0.333, "formation_energy_eV_per_atom": -3.03, "structure_is_from": "the Materials Project"}, {"formula": "LiCl", "space_group": "Fm-3m", "share_of_atoms": 0.222, "formation_energy_eV_per_atom": -2.126, "structure_is_from": "the Materials Project"}], "energy_above_that_mixture_meV_per_atom": 33}, "notes_on_the_results": {"notes": ["Through its 6 Cl, Li shares edges with 3 Sc, and corners with 6 Ba. Through its 6 Cl, Ba shares corners with 6 Li and 6 Sc. Through its 6 Cl, Sc shares edges with 3 Li, and corners with 6 Ba.", "No moments survive from a start with parallel spins.", "The band gap is indirect, from a point near k = (0.19, 0.19, 0.11) to a point near k = (0.24, 0.24, 0.28). At their nearest, the two edges' k-points lie 0.14 Å⁻¹ apart. The least direct gap lies at a point near k = (0.21, 0.21, 0.16). Here k is in the reciprocal axes of the conventional cell."], "on_the_method": {"known_error": "On compounds with a large volume per atom in our tests, it missed measured formation enthalpies by 0.06 eV per atom and volumes by 1.7% on average. Its competing phases and elements may have used any of our builds. Put on one zero, their energies agreed within 0.13 meV per atom in nine of ten, but about one magnetic run in fifty ended in another state."}}, "run_times": {"relaxation_and_ground_state": ["The learned potential PET-MAD, first guess at the structure, which DFT may not use (18 atoms): 8 s on 4 vCPUs (AMD EPYC).", "r²SCAN+rVV10 single point (18 atoms, 32 k-points, spin-polarised): 16 s on 4 vCPUs (AMD EPYC).", "r²SCAN+rVV10 single point (18 atoms, 108 k-points): 7 s on 16 vCPUs (Intel Xeon).", "r²SCAN+rVV10 relaxation (18 atoms, 32 k-points, 5 steps): 10 s on 16 vCPUs (Intel Xeon).", "r²SCAN+rVV10 single point with band energies, 2 runs (18 atoms, 32 k-points): 9 s (bands at 32 k-points) and 10 s (bands at 26 k-points) on 16 vCPUs (Intel Xeon).", "r²SCAN+rVV10 single point with band energies (18 atoms, 32 k-points, bands at 11 k-points): 13 s on 4 vCPUs (AMD EPYC).", "Together these used 12 vCPU-minutes."]}}